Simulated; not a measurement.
{"formula": "Ti2WO6", "space_group": "C2/m", "property": "vacancy", "of": {"defect": "O vacancy", "site": ["O", "8j", 0.166, 0.1675, 0.7626], "charge": 0}, "method": {"name": "r²SCAN+U (U = 1.4 eV on Ti and 3 eV on W) supercell, relaxed in a fixed cell", "program": "dft", "known_error": ""}, "notes": ["It is in a ferromagnetic supercell of 72 atoms that repeats every 10.0 Å.", "With a U, the energy of elemental O has a shift that is fitted to measured formation enthalpies.", "In the compound the chemical potential of O is at most its element's, and wherever it is lower, the vacancy costs less by as much.", "Only the neutral defect was calculated, though in a crystal with a gap a charged one may cost less.", "An element's sites are numbered in the order in which the structure lists them.", "The values leave out spin–orbit coupling.", "The remaining notes are on the crystal's structure and ground state.", "The gap in r²SCAN+U may be too narrow, but a U on Mo or W can also open a gap in a crystal that is really a metal.", "The magnetic orders were compared without spin–orbit coupling, which is strong on W, and can change which is lowest.", "r²SCAN+U can choose the wrong magnetic order, or give one to a crystal that really has none.", "With a U, an order of the d orbitals can distort a crystal far more than it really does."], "structure": {"cell": {"a": 5.029, "b": 8.639, "c": 4.423, "beta": 90.74}, "sites": [["Ti", "4g", 0, 0.3354, 0], ["W", "2c", 0, 0, 0.5], ["O", "4i", 0.3442, 0, 0.2352], ["O", "8j", 0.166, 0.1675, 0.7626]], "relaxed_in": "r²SCAN+U (U = 1.4 eV on Ti and 3 eV on W)", "starting_structure": "a calculated one from the Alexandria database"}, "values": {"formation_energy_with_its_atom_put_in_its_element_eV": 5.55, "element_as": "O₂'s fitted energy", "change_of_net_moment_muB": 2.0}, "ground_state": {"method": "r²SCAN+U", "program": "dft", "energy_above_hull_meV_per_atom": 56, "magnetic_order": "ferromagnetic"}, "notes_on_the_results": {"notes": ["Of the sites that DFT relaxed, the cheapest is O2.", "Relaxing moves the nearest atoms: 2 Ti by 0.30 Å outwards; 1 W by 0.16 Å outwards.", "The crystal's gap in r²SCAN+U is 0.43 eV, and the vacancy leaves no level deep in it, and no free electrons or holes. Its filled levels lie in the valence band or near it, so any electrons that it frees lie that low, which doesn't rule out a deep donor.", "Taken as a simple anion's, the vacancy frees two electrons. A U can hold them on single atoms, so relaxations were started with them on chosen atoms, and with none chosen. In the lowest, they go mainly to 1 W at 2.0 Å and 1 W at 3.5 Å from the empty site. The moment within those atoms' spheres is 1.3 to 1.4 μB, against 0.9 in the crystal. Of the four starts, one ended in that state. The start on 1 W at 2.0 Å ended with them partly on 1 W at 2.0 Å, 0.11 eV higher. The start on 1 W at 3.5 Å and 1 W at 3.7 Å ended with them on 1 W at 3.5 Å and 1 W at 3.7 Å, 0.19 eV higher. The start with none chosen ended with them partly on 1 W at 5.5 Å, 0.09 eV higher. Other placements may be lower.", "A learned potential (PET-OMat) gave DFT its first guesses, and found no other low minimum by pushing the atoms around this vacancy. Also relaxed: another O2, 0.02 eV higher (its largest move is Ti's 0.31 Å); O1, 0.02 eV higher (its largest move is Ti's 0.34 Å).", "The remaining notes are on the crystal's structure and ground state.", "The crystal's structure is within 0.1 Å of space group P-31m.", "The crystal's relaxation began in space group P-31m with 9 atoms in the primitive cell, and didn't keep that symmetry.", "The gap depends on the magnetic order: on the k-points of the final runs in r²SCAN+U, an order with opposed spins at +1.7 meV per W has a gap about 0.5 eV wider than the given order's."]}, "run_times": {"this_property": ["The learned potential PET-OMat, relaxations of a supercell with a vacancy (71 atoms, 3 defect positions): 56 s on 16 vCPUs (AMD EPYC).", "r²SCAN+U single point, 3 runs (71 atoms, 3×3×3 k-mesh, spin-polarised): 8 to 16 s each on one H100 GPU, summing to 33 s.", "r²SCAN+U single point, 2 runs (9 atoms, spin-polarised): 15 s (216 k-points) and 96 s (512 k-points) on 4 vCPUs (Intel Xeon).", "r²SCAN+U single point, 3 runs (71 atoms, 4×4×4 k-mesh, spin-polarised): 2.9 to 3.7 min each on 16 vCPUs (AMD EPYC), summing to 9.5 min.", "r²SCAN+U relaxation in a fixed cell, 8 runs (3×3×3 k-mesh, spin-polarised): from 3.8 min (71 atoms, 7 steps) to 14 min (71 atoms, 12 steps) on 16 vCPUs, summing to 51 min.", "r²SCAN+U relaxation in a fixed cell, 5 runs (71 atoms, 3×3×3 k-mesh, spin-polarised): from 13 s (7 steps) to 17 s (9 steps) on one H100 GPU, summing to 74 s.", "Together these used 16 vCPU-hours and 1.8 min of an H100.", "Its runs, timed or not, include those on the perfect crystal, but not any shared ones behind its element's energy."]}}